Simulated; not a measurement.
{"material": "amorphous Si₇₄Ba₁₅B₁₁ oxide", "nominal_atomic_percent": {"B": 3.94, "Ba": 5.37, "O": 64.22, "Si": 26.48}, "how_its_cells_were_made": "The learned potential PET-MAD-S 1.6 cooled 6 melts of about 100 atoms (starting temperature 4300 to 4500 K) at 120 K/ps, with its pressure corrected to DFT's, to 45% of their starting temperature, and then to 300 K in a few ps. VASP, in r²SCAN+rVV10 without spin, then relaxed each glass's atoms and volume at 0 K. Springs kept the hot anions from pairing. So fast a quench leaves more disorder than a real glass has, and the composition may really crystallise or unmix.", "cell": "Number 3 of 6. One cell's values scatter about the glass's.", "atoms_in_the_cell": {"B": 4, "Ba": 6, "O": 64, "Si": 26}, "structure": {"method": "A learned potential's quench, last relaxed in r²SCAN+rVV10 by our DFT code.", "cubic_cell_side_angstrom": 11.545, "positions_angstrom": {"B": [[5.61, 9.22, 5.49], [8.9, 5.25, 1.4], [8.37, 0.47, 6.33], [11.02, 3.02, 7.66]], "Ba": [[3.76, 9.77, 8.7], [11.4, 10.48, 8.04], [1.0, 0.06, 11.48], [5.57, 0.69, 5.28], [10.5, 0.82, 4.39], [11.48, 8.03, 4.86]], "O": [[1.56, 7.31, 3.28], [5.03, 8.06, 4.98], [9.13, 8.59, 10.9], [5.65, 0.33, 9.27], [4.62, 7.34, 1.12], [9.57, 11.52, 6.65], [3.18, 0.43, 10.1], [2.83, 7.16, 10.69], [7.89, 10.45, 9.43], [3.11, 1.3, 2.84], [8.24, 6.55, 9.47], [11.39, 8.02, 7.45], [0.79, 7.57, 0.76], [1.63, 3.44, 3.36], [5.15, 0.77, 0.27], [8.25, 10.81, 0.44], [8.6, 7.89, 4.15], [0.75, 3.34, 7.97], [10.35, 3.39, 6.53], [11.2, 2.65, 1.82], [5.64, 9.69, 0.36], [8.99, 4.01, 9.76], [7.29, 0.46, 7.29], [5.85, 6.36, 6.79], [8.61, 5.79, 2.6], [0.53, 10.59, 5.41], [4.79, 2.67, 10.16], [5.19, 9.91, 6.51], [3.05, 10.82, 4.47], [8.94, 1.26, 1.99], [8.65, 10.3, 3.01], [9.11, 6.06, 0.33], [6.71, 9.71, 4.71], [1.7, 1.39, 5.08], [10.39, 2.15, 8.56], [1.42, 5.92, 7.97], [2.9, 4.12, 6.71], [4.23, 5.52, 4.9], [5.53, 3.8, 6.44], [3.88, 2.89, 4.66], [1.48, 9.34, 10.25], [3.99, 10.6, 2.05], [10.35, 10.88, 10.37], [4.45, 5.1, 11.21], [0.22, 5.54, 5.54], [0.14, 5.31, 2.13], [6.76, 8.46, 2.36], [1.29, 10.99, 2.36], [7.97, 1.56, 9.59], [5.44, 4.83, 8.87], [0.19, 7.02, 9.9], [9.15, 5.48, 5.18], [9.96, 2.06, 11.19], [7.79, 4.76, 7.61], [6.51, 11.49, 2.24], [6.87, 7.4, 11.48], [8.03, 0.99, 5.12], [10.31, 5.64, 8.16], [8.9, 3.87, 1.29], [6.7, 6.07, 4.32], [10.61, 3.67, 4.02], [2.86, 4.19, 9.3], [2.56, 5.72, 1.34], [2.46, 11.23, 7.09]], "Si": [[9.32, 2.43, 9.74], [8.97, 10.19, 10.65], [10.54, 4.6, 5.4], [2.75, 11.22, 2.9], [4.6, 1.08, 10.31], [4.1, 4.12, 5.68], [1.29, 7.84, 10.78], [8.1, 11.4, 1.9], [8.86, 5.25, 8.74], [6.19, 4.92, 7.46], [8.27, 6.26, 4.09], [5.96, 8.21, 0.97], [7.24, 0.29, 8.89], [3.62, 6.33, 0.31], [5.29, 11.04, 1.22], [0.03, 6.71, 8.3], [8.38, 7.17, 10.95], [4.36, 4.19, 9.89], [5.44, 6.54, 5.22], [2.52, 2.27, 3.98], [7.65, 9.09, 3.55], [1.94, 11.32, 5.6], [9.7, 2.49, 1.17], [0.16, 3.87, 2.83], [1.95, 4.42, 7.97], [1.28, 6.54, 1.96]]}}, "density": {"method": "The volume that VASP's r²SCAN+rVV10 gave after the learned potential's quench.", "known_error": "It was 4% from the measured density (root mean square) in 45 oxide glasses and dense films.", "g_per_cm3": 2.83}, "thermal_conductivity": {"method": "Calculated by the harmonic theory of Allen and Feldman, in r²SCAN+rVV10 without spin, by our plane-wave PAW DFT code. That relaxed the cell's atoms again at its volume, to 0.003 eV/Å, and found its force constants by perturbation theory, at 500 eV and Γ. They were interpolated to 4×4×4 wavevectors, with the long-ranged forces of the Born charges. A mode's diffusivity sums its couplings to the others by the heat flux, and we gave that sum's delta function a Gaussian's standard deviation of 1.4 meV, which is four spacings of the lower half of the modes. The modes have Bose–Einstein statistics, and the structure is frozen at every temperature. Anharmonicity, the long free paths of sound waves, any electrons' heat and a film's interfaces are left out.", "known_error": "It usually reads low, and it failed its check on films. For about 55 bulk oxide glasses at room temperature, it gave a median 0.8 of the measured value, and 0.65 to 1.1 for eight in ten. About a quarter of those were measured as diffusivities, which we multiplied by our own heat capacities. For 19 oxide and nitride films the median was 0.8 too, but that range was 0.5 to 1.6, and it predicted the changes between one laboratory's films no better than assuming none. In–Zn and In–Ga–Zn oxides read 0.45 to 0.75, and no oxide of Hf or Zr could be checked. Other temperatures are nearly unchecked, and the cold values can be much lower still, as Si₃N₄'s was at 100 K.", "at_300_k_w_per_m_k": 0.684, "along_x_y_and_z_at_300_k_w_per_m_k": [0.666, 0.719, 0.668], "by_temperature_w_per_m_k": {"100 K": 0.362, "150 K": 0.485, "200 K": 0.572, "250 K": 0.636, "300 K": 0.684, "400 K": 0.751, "500 K": 0.793, "600 K": 0.821}}, "dielectric_response": {"method": "Perturbation theory in r²SCAN+rVV10 by our DFT code, on a shifted 2×2×2 mesh, with the ions' part from the harmonic modes at Γ. One soft mode can dominate that part in a cell.", "known_error": "These weren't themselves checked against measurements. In 356 oxide cells both constants were a median 2% above those of a method in VASP, whose static constant erred by about 25% against measured oxides. That one was 1.6 to 1.8 times too high for five of nine films with much La or Zr, and only 0.4 to 0.6 of the four highest measured constants, those of Nb₂O₅, SrTa₂O₆, LaLuO₃ and a bismuth borate.", "electronic_dielectric_constant": 2.34, "static_dielectric_constant": 5.61, "mean_born_charges_e": {"B": 2.2, "Ba": 2.55, "O": -1.68, "Si": 3.21}}, "run_times": ["r²SCAN+rVV10 relaxation, perturbation theory with a field and Allen–Feldman sums in our DFT code (100 atoms): 518 s on 16 vCPUs (AMD EPYC)."]}